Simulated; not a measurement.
{"formula": "FeGa2Se4", "space_group": "P-42m", "property": "electronic permittivity and Born charges", "method": {"name": "HSE06 perturbation theory, with the ions held, on the structure from r²SCAN, in its magnetic order and averaged over that order's domains", "program": "dft", "known_error": "In our tests of HSE06 on 15 magnetic insulators, beside four in which it gave no value or didn't finish, the electronic permittivity was typically 6% from the measured one, and no crystal's mean error was much over 10%, except in two compounds of Eu, whose values were 20 and 51% too high."}, "notes": ["The structure's stability wasn't tested in HSE06.", "The remaining notes are on the crystal's structure and ground state.", "r²SCAN can choose the wrong magnetic order, or give one to a crystal that really has none."], "caution": "Some of these results are doubtful; see the notes after them.", "values": {"electronic_permittivity": null, "refractive_index": null, "principal_refractive_indices": null, "birefringence": null, "reflectance_below_the_gap": null, "electronic_polarisability_Å3_per_formula_unit": null, "electronic_permittivity_tensor": null, "born_charges_e": null}, "structure": {"cell": {"a": 5.442, "c": 5.73}, "sites": [["Fe", "1a", 0, 0, 0], ["Ga", "2f", 0.5, 0, 0.5], ["Se", "4n", 0.2619, 0.2619, 0.2418]], "relaxed_in": "r²SCAN", "starting_structure": "a calculated one from the Materials Project"}, "ground_state": {"method": "r²SCAN", "program": "dft", "energy_above_hull_meV_per_atom": 3, "magnetic_order": "antiferromagnetic"}, "notes_on_the_results": {"notes": ["The numbers that follow are only as calculated, and are too unsure to count as results. The response to a field didn't converge with the k-points of our usual mesh, nor with those of a finer one.", "Electronic permittivity ε∞, with the ions held: 6.68 in the plane of a and b and 6.49 along c, with a mean of 6.61. Well below the gap and above the vibrations, the mean gives a refractive index of 2.572, and the birefringence is 0.037, with the lower index for a field along c.", "Born charges in e, as means over directions: Fe +1.70 (principal values +1.50, +1.50 and +2.11), Ga +2.61 (principal values +2.24, +2.42 and +3.16), Se −1.73 (principal values −2.39, −1.97 and −0.83).", "Where the gap without exact exchange is narrow or closed, as it is here, HSE06's electronic permittivity can be far off.", "The remaining notes are on the crystal's structure and ground state.", "Without a U, the gap in r²SCAN of a compound with moments on an open d shell can be several times too narrow."]}, "run_times": {"this_property": ["HSE06 single point (14 atoms, 24 k-points, spin-polarised): 34 s on 16 vCPUs (AMD EPYC).", "HSE06 DFPT permittivity and Born charges with their ground state, 2 runs (14 atoms, spin-polarised): 63 min (24 k-points) and 9.8 h (147 k-points) on 32 vCPUs.", "PBEsol+U single point, 5 runs (14 atoms, spin-polarised): from 10 s (16 k-points, light settings) to 39 s (128 k-points) on 4 vCPUs (AMD EPYC), summing to 92 s.", "PBEsol+U search for the lowest filling of the orbitals, 2 runs (14 atoms, 8 k-points, spin-polarised, light settings): 7 to 25 s each on 4 vCPUs (AMD EPYC).", "PBEsol+U single point with band energies, 2 runs (14 atoms, 128 k-points, spin-polarised): 20 s (bands at 20 k-points) and 39 s (bands at 58 k-points) on 16 vCPUs (AMD EPYC).", "Together these used 347 vCPU-hours."]}}